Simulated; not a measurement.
{"subject": "A step of wet etching: the Si–N bond of Si(NH₂)₂(OH)–NHSiH₃, attacked in water by OH⁻ with N(CH₃)₄⁺, with 3 further water molecules", "context": "The cluster is a free molecule that stands for one site of silicon nitride, with no lattice to hold it. The etchant is met in concentrated TMAH. Clusters and etchants are crossed systematically, so this needn't be a workable etch, and one step's rate isn't a film's etch rate.", "cluster_smiles": "N[Si:1](N)(O)[NH:2][SiH3]", "etchant_smiles": "[OH-:3].C[N+](C)(C)C", "numbered_atoms": "1 is the centre, 2 leaves it, and 3 or an atom like it attacks. Protons on N, O, S and halogens are free to move, so the names are of the starting forms.", "total_charge": 0, "method": {"search": "A learned potential (OrbMol-v2), with a correction for the solvent that we fitted to DFT, searched at random for the complexes, intermediates and saddles, with protons passing directly or by way of the other molecules. It kept only paths on which the named etchant breaks the named bond, though a water may bind the centre too, and which leave the cluster's other bonds whole. So an attack by another of the molecules, on another bond or on a capping group may be faster. Most of that search ran on a quicker network that we taught to copy the potential, which then refined the lowest. All structures are closed shells, so no path by way of radicals, or of the solid's own electrons and holes, was searched.", "structures_and_vibrations": "B3LYP-D4 in PySCF, in a C-PCM continuum of water with SMD's radii (but at least 2 Å for metals), then converged the lowest candidates, followed each saddle downhill to both its ends by relaxations in short steps, and gave the vibrations, by differences of its forces. Its basis is def2-SVP on H to F, and def2-TZVP on heavier atoms without the main groups' f functions, with diffuse functions on N, chalcogens and halogens. Every structure, vibration and energy here is from DFT or beyond. ", "energies": "Final energies are single points by PySCF, in the def2-TZVPD basis with density fitting, in SMD's continuum of water at 25 °C, with SMD18's radii for Br and I and at least 2 Å for each metal. Elements past Kr have def2's scalar-relativistic core potentials, and there is no other relativity, no spin–orbit coupling and no counterpoise correction. The second continuum is C-PCM, with 1.2 times the van der Waals radii (1.32 Å for H, and at least 2.4 Å for metals) and no surface tensions. The values in a vacuum are on the same structures. There most ions with two or more negative charges don't bind their last electrons, which only the basis holds in. CCSD(T) is a composite estimate of its basis limit in a vacuum, with ωB97M-V's solvation energy added: Hartree–Fock in quadruple zeta, MP2's correlation extrapolated from triple and quadruple zeta (both by PySCF), and Psi4's DLPNO-CCSD(T) less its local MP2 in triple zeta, with its normal cut-offs, but for a tight one on pairs and looser ones on triples. The bases are jun-cc-pV(n+d)Z for H, B to F and Al to Cl, cc-pwCVnZ for the d block, and aug-cc-pwCVnZ less its highest diffuse shell for the heavier p block, with core potentials from Cu on. The d block's outer cores and the heavier p block's d shells are correlated, and other cores are frozen. On 14 small reactions of ours, the local approximation was 0.014 eV (0.6% of their mean size) from canonical CCSD(T) on average, and at most 0.04 eV (3%), and bound every complex a little too weakly.", "charges_and_bond_orders": "Charges, Wiberg's bond orders (both in intrinsic atomic orbitals) and frontier levels are ωB97M-V's in SMD. Atoms are numbered by their lines in that point's own structure, and angles are in degrees.", "free_energies": "A free energy adds to each method's energy the zero-point and thermal terms of a rigid rotor and harmonic oscillator, with Grimme's free-rotor entropy for soft modes, at 1 mol/L. Each state is the lowest arrangement that was found for it, with no symmetry number or entropy of conformers, so values are for one bond. Changes of conformer and of hydrogen bonds, the moves of protons away from an intermediate's centre or within the reactants' and products' complexes, and a metal's uptake of water are all taken to be fast.", "barriers_and_rates": "The barrier is the largest rise in free energy along the path, from the separate reactants, their complex, or any intermediate that is reached before that rise's top. B3LYP-D4, with estimated thermal terms, judges which minima off the path are so reached. But where such a minimum seemed deep enough to raise the barrier, and its way in lay within about 30 kJ/mol of that top, ωB97M-V at 25 °C settles it for all methods. Every method's barrier is along the path that is lowest by ωB97M-V, which needn't be its own lowest. Rates are Eyring's, with no tunnelling or recrossing. The continuum is that of pure water at 25 °C at every temperature, which is a rough stand-in for a hot or concentrated bath, and its own entropy is counted in the energy. Bringing molecules together costs a gas's entropy here, so a barrier from the separate reactants probably grows too fast with temperature, by roughly 15 kJ/mol in 100 K, and these rates give no reliable activation energy."}, "known_errors": "These calculations missed their check against measurements, in every method. On 31 measured rates of molecules in water, ωB97M-V's barriers are 13 kJ/mol (17%) off on average, which is over a hundredfold in rate. It orders 49 of 53 clearly different pairs of molecules' rates rightly, but its differences are about as far off as the measured ones are large. Against 19 etch rates of Si, Ge and their compounds, each taken as one site's barrier, it's 27 kJ/mol (30%) off, and orders only 16 of 21 clear pairs rightly, so it doesn't predict selectivities. Its 22 activation energies are 30 kJ/mol (51%) too low on average. No molecule tested an oxidation, fluoride's attack on Si, or any bond of Si or Ge but Si–O, and nothing tested HfO₂, ZrO₂, a low-k film or any III–V compound but AlN. For Si–N bonds, ωB97M-V's barriers are 38 kJ/mol (40%) too low on average against six etch rates of silicon nitride, and they wrongly make it faster than silica in dilute HF. Water's own path also runs in such a bath, so a barrier above water's doesn't mean that this etchant slows the step. In our own tests, three new searches in place of the one, with an earlier and less thorough way of following them up, moved 102 barriers by 4 kJ/mol (6%) on average, 13 of them by over 10, and by at most 26. Converging and vibrating the structures again in a triple-zeta basis on every atom moved 21 smaller cases' barriers by 1.2 kJ/mol (1.4%) on average, and by at most 4. The forces leave out the grid's response. Adding it, on a finer grid, moved 34 structures' free energies by 0.3 kJ/mol on average (0.4% of a typical barrier), and by at most 3.", "separate_reactants": {"about": "The zero of every level is the cluster alone at 1 mol/L, and the etchant together with its waters at 1 mol/L, each in the continuum. That leaves out the coming together of C₄H₁₂N⁺ and OH⁻ from a dilute bath, whose free energy is +6 kJ/mol by ωB97M-V at 1 mol/L, from three waters round each.", "cluster": {"centre": "Si2", "centre's_charge": 1.8, "centre's_neighbours": [{"atoms": "Si2–N5", "group": "NH(Si), which leaves", "length_ang": 1.723, "bond_order": 0.75, "charge": -1.21, "hydrogen_bonds_accepted": 0}, {"atoms": "Si2–N1", "group": "NH₂", "length_ang": 1.705, "bond_order": 0.84, "charge": -1.05, "hydrogen_bonds_accepted": 0, "angle_from_the_leaving_atom": 107}, {"atoms": "Si2–N3", "group": "NH₂", "length_ang": 1.713, "bond_order": 0.81, "charge": -1.06, "hydrogen_bonds_accepted": 0, "angle_from_the_leaving_atom": 121}, {"atoms": "Si2–O4", "group": "OH", "length_ang": 1.667, "bond_order": 0.7, "charge": -0.92, "hydrogen_bonds_accepted": 0, "angle_from_the_leaving_atom": 100}], "highest_filled_eV": -9.376, "lowest_empty_eV": 0.776}, "etchant_with_its_waters": {"molecules": "C₄H₁₂N⁺ + OH⁻ + 3 H₂O", "highest_filled_eV": -9.823}}, "mechanism": "associative: the centre takes a new group, and the bond breaks afterwards", "lowest_path_found": [{"point": "the reactants' complex", "molecules": "Si₂H₈N₃O⁻ + C₄H₁₂N⁺ + 4 H₂O", "free_energy_at_25_C_kJ_per_mol": {"ωB97M-V": -4.3, "PBE0-D3(BJ)": -11.5, "r²SCAN-D4": -9.6, "LC-ωPBE-D3(BJ)": -5.4, "ωB97M-V in C-PCM": -4.5}, "energy_without_thermal_terms_by_ωB97M-V_kJ_per_mol": -75.4, "centre": "Si2", "centre's_charge": 1.75, "centre's_neighbours": [{"atoms": "Si2–N5", "group": "NH(Si), which leaves", "length_ang": 1.741, "bond_order": 0.72, "charge": -1.2, "hydrogen_bonds_accepted": 0}, {"atoms": "Si2–N1", "group": "NH₂", "length_ang": 1.746, "bond_order": 0.73, "charge": -1.02, "hydrogen_bonds_accepted": 1, "angle_from_the_leaving_atom": 105}, {"atoms": "Si2–N3", "group": "NH₂", "length_ang": 1.751, "bond_order": 0.72, "charge": -1.02, "hydrogen_bonds_accepted": 1, "angle_from_the_leaving_atom": 107}, {"atoms": "Si2–O4", "group": "O", "length_ang": 1.595, "bond_order": 0.95, "charge": -1.06, "hydrogen_bonds_accepted": 2, "angle_from_the_leaving_atom": 114}]}, {"point": "saddle 1", "what": "Between the two ends of its descents, Si2–O7 forms.", "unstable_mode_per_cm": "116i", "that_mode_mostly_changes": ["Si2–O7"], "free_energy_at_25_C_kJ_per_mol": {"ωB97M-V": 53.4, "PBE0-D3(BJ)": 55.6, "r²SCAN-D4": 52.6, "LC-ωPBE-D3(BJ)": 57.5, "ωB97M-V in C-PCM": 47.4}, "energy_without_thermal_terms_by_ωB97M-V_kJ_per_mol": -11.9, "centre": "Si2", "centre's_charge": 1.75, "centre's_neighbours": [{"atoms": "Si2–N5", "group": "NH(Si), which leaves", "length_ang": 1.75, "bond_order": 0.71, "charge": -1.19, "hydrogen_bonds_accepted": 0}, {"atoms": "Si2–N1", "group": "NH₂", "length_ang": 1.753, "bond_order": 0.72, "charge": -1.0, "hydrogen_bonds_accepted": 1, "angle_from_the_leaving_atom": 103}, {"atoms": "Si2–N3", "group": "NH₂", "length_ang": 1.714, "bond_order": 0.82, "charge": -1.03, "hydrogen_bonds_accepted": 0, "angle_from_the_leaving_atom": 103}, {"atoms": "Si2–O4", "group": "OH", "length_ang": 1.667, "bond_order": 0.7, "charge": -0.9, "hydrogen_bonds_accepted": 0, "angle_from_the_leaving_atom": 97}, {"atoms": "Si2–O7", "group": "OH", "length_ang": 2.527, "bond_order": 0.16, "charge": -0.94, "hydrogen_bonds_accepted": 2, "angle_from_the_leaving_atom": 173}]}, {"point": "intermediate 1", "what": "an adduct", "molecules": "Si₂H₁₀N₃O₂⁻ + C₄H₁₂N⁺ + 3 H₂O", "free_energy_at_25_C_kJ_per_mol": {"ωB97M-V": 23.6, "PBE0-D3(BJ)": 23.3, "r²SCAN-D4": 21.3, "LC-ωPBE-D3(BJ)": 26.4, "ωB97M-V in C-PCM": 21.2}, "energy_without_thermal_terms_by_ωB97M-V_kJ_per_mol": -65.0, "centre": "Si2", "centre's_charge": 1.74, "centre's_neighbours": [{"atoms": "Si2–N5", "group": "NH(Si), which leaves", "length_ang": 1.76, "bond_order": 0.71, "charge": -1.17, "hydrogen_bonds_accepted": 0}, {"atoms": "Si2–N1", "group": "NH₂", "length_ang": 1.785, "bond_order": 0.7, "charge": -0.99, "hydrogen_bonds_accepted": 1, "angle_from_the_leaving_atom": 121}, {"atoms": "Si2–N3", "group": "NH₂", "length_ang": 1.775, "bond_order": 0.7, "charge": -0.99, "hydrogen_bonds_accepted": 1, "angle_from_the_leaving_atom": 121}, {"atoms": "Si2–O4", "group": "OH", "length_ang": 1.828, "bond_order": 0.49, "charge": -0.9, "hydrogen_bonds_accepted": 1, "angle_from_the_leaving_atom": 91}, {"atoms": "Si2–O7", "group": "OH", "length_ang": 1.79, "bond_order": 0.54, "charge": -0.97, "hydrogen_bonds_accepted": 0, "angle_from_the_leaving_atom": 90}]}, {"point": "saddle 2", "what": "Between the two ends of its descents, H41 moves from O14 to N5.", "unstable_mode_per_cm": "957i", "that_mode_mostly_changes": ["O14–H41", "N5–H41"], "free_energy_at_25_C_kJ_per_mol": {"ωB97M-V": 54.3, "PBE0-D3(BJ)": 50.8, "r²SCAN-D4": 44.6, "LC-ωPBE-D3(BJ)": 53.7, "ωB97M-V in C-PCM": 55.5}, "energy_without_thermal_terms_by_ωB97M-V_kJ_per_mol": -22.7, "centre": "Si2", "centre's_charge": 1.73, "centre's_neighbours": [{"atoms": "Si2–N5", "group": "NH₂(Si), which leaves", "length_ang": 1.97, "bond_order": 0.46, "charge": -1.03, "hydrogen_bonds_accepted": 0}, {"atoms": "Si2–N1", "group": "NH₂", "length_ang": 1.767, "bond_order": 0.72, "charge": -1.0, "hydrogen_bonds_accepted": 1, "angle_from_the_leaving_atom": 90}, {"atoms": "Si2–N3", "group": "NH₂", "length_ang": 1.731, "bond_order": 0.79, "charge": -1.03, "hydrogen_bonds_accepted": 0, "angle_from_the_leaving_atom": 90}, {"atoms": "Si2–O4", "group": "OH", "length_ang": 1.717, "bond_order": 0.62, "charge": -0.87, "hydrogen_bonds_accepted": 1, "angle_from_the_leaving_atom": 84}, {"atoms": "Si2–O7", "group": "OH", "length_ang": 1.772, "bond_order": 0.57, "charge": -0.96, "hydrogen_bonds_accepted": 0, "angle_from_the_leaving_atom": 177}], "other_changing_bonds": [{"atoms": "N5–H41", "length_ang": 1.236, "bond_order": 0.49}, {"atoms": "O14–H41", "length_ang": 1.299, "bond_order": 0.36}]}, {"point": "intermediate 2", "what": "an adduct", "molecules": "Si₂H₁₁N₃O₂ + C₄H₁₂N⁺ + OH⁻ + 2 H₂O", "free_energy_at_25_C_kJ_per_mol": {"ωB97M-V": 44.6, "PBE0-D3(BJ)": 46.5, "r²SCAN-D4": 43.6, "LC-ωPBE-D3(BJ)": 45.6, "ωB97M-V in C-PCM": 47.7}, "energy_without_thermal_terms_by_ωB97M-V_kJ_per_mol": -35.1, "centre": "Si2", "centre's_charge": 1.75, "centre's_neighbours": [{"atoms": "Si2–N5", "group": "NH₂(Si), which leaves", "length_ang": 2.084, "bond_order": 0.36, "charge": -0.96, "hydrogen_bonds_accepted": 0}, {"atoms": "Si2–N1", "group": "NH₂", "length_ang": 1.729, "bond_order": 0.78, "charge": -1.03, "hydrogen_bonds_accepted": 0, "angle_from_the_leaving_atom": 86}, {"atoms": "Si2–N3", "group": "NH₂", "length_ang": 1.756, "bond_order": 0.73, "charge": -1.02, "hydrogen_bonds_accepted": 1, "angle_from_the_leaving_atom": 87}, {"atoms": "Si2–O4", "group": "OH", "length_ang": 1.692, "bond_order": 0.66, "charge": -0.91, "hydrogen_bonds_accepted": 0, "angle_from_the_leaving_atom": 84}, {"atoms": "Si2–O15", "group": "OH", "length_ang": 1.747, "bond_order": 0.59, "charge": -0.96, "hydrogen_bonds_accepted": 0, "angle_from_the_leaving_atom": 175}], "imaginary_modes_counted_as_real_per_cm": ["8i"]}, {"point": "saddle 3", "what": "Between the two ends of its descents, Si2–N5 breaks.", "unstable_mode_per_cm": "140i", "that_mode_mostly_changes": ["Si2–N5"], "free_energy_at_25_C_kJ_per_mol": {"ωB97M-V": 44.7, "PBE0-D3(BJ)": 50.2, "r²SCAN-D4": 45.2, "LC-ωPBE-D3(BJ)": 51.4, "ωB97M-V in C-PCM": 52.0}, "energy_without_thermal_terms_by_ωB97M-V_kJ_per_mol": -28.0, "centre": "Si2", "centre's_charge": 1.79, "centre's_neighbours": [{"atoms": "Si2–N5", "group": "NH₂(Si), which leaves", "length_ang": 2.471, "bond_order": 0.19, "charge": -0.99, "hydrogen_bonds_accepted": 0}, {"atoms": "Si2–N1", "group": "NH₂", "length_ang": 1.734, "bond_order": 0.76, "charge": -1.01, "hydrogen_bonds_accepted": 1, "angle_from_the_leaving_atom": 82}, {"atoms": "Si2–N3", "group": "NH₂", "length_ang": 1.718, "bond_order": 0.81, "charge": -1.04, "hydrogen_bonds_accepted": 0, "angle_from_the_leaving_atom": 82}, {"atoms": "Si2–O4", "group": "OH", "length_ang": 1.683, "bond_order": 0.68, "charge": -0.89, "hydrogen_bonds_accepted": 1, "angle_from_the_leaving_atom": 78}, {"atoms": "Si2–O15", "group": "OH", "length_ang": 1.698, "bond_order": 0.67, "charge": -0.94, "hydrogen_bonds_accepted": 0, "angle_from_the_leaving_atom": 179}]}, {"point": "the products' complex", "molecules": "SiH₅N₂O₂⁻ + C₄H₁₂N⁺ + SiH₅N + 3 H₂O", "free_energy_at_25_C_kJ_per_mol": {"ωB97M-V": -29.9, "PBE0-D3(BJ)": -33.6, "r²SCAN-D4": -36.9, "LC-ωPBE-D3(BJ)": -26.2, "ωB97M-V in C-PCM": -35.7}, "energy_without_thermal_terms_by_ωB97M-V_kJ_per_mol": -93.1, "centre": "Si2", "centre's_charge": 1.78, "centre's_neighbours": [{"atoms": "Si2–N5", "group": "NH₂(Si), which leaves", "length_ang": 3.805, "bond_order": 0, "charge": -1.01, "hydrogen_bonds_accepted": 1}, {"atoms": "Si2–N1", "group": "NH₂", "length_ang": 1.748, "bond_order": 0.71, "charge": -1.02, "hydrogen_bonds_accepted": 1}, {"atoms": "Si2–N3", "group": "NH₂", "length_ang": 1.734, "bond_order": 0.77, "charge": -1.07, "hydrogen_bonds_accepted": 0}, {"atoms": "Si2–O4", "group": "O", "length_ang": 1.599, "bond_order": 0.93, "charge": -1.07, "hydrogen_bonds_accepted": 2}, {"atoms": "Si2–O7", "group": "OH", "length_ang": 1.665, "bond_order": 0.71, "charge": -0.95, "hydrogen_bonds_accepted": 0}], "imaginary_modes_counted_as_real_per_cm": ["12i", "2i"]}], "barrier": {"at_25_C_kJ_per_mol": {"ωB97M-V": 58.6, "PBE0-D3(BJ)": 67.1, "r²SCAN-D4": 62.2, "LC-ωPBE-D3(BJ)": 62.9, "ωB97M-V in C-PCM": 60.0}, "range_over_the_methods_kJ_per_mol": 8.5, "that_range_as_percent_of_ωB97M-V's_barrier": 14, "by_ωB97M-V_it_runs": "from the reactants' complex to saddle 2", "its_parts_by_ωB97M-V_kJ_per_mol": {"energy_in_a_vacuum": 63.8, "the_continuum": -11.0, "zero_point_energy": -1.9, "thermal_enthalpy": -6.0, "minus_T_times_entropy": 13.7}, "the_same_rise_by_the_structures'_B3LYP-D4_kJ_per_mol": 77.7}, "rates": [{"celsius": 25, "barrier_by_ωB97M-V_kJ_per_mol": 58.6, "log10_of_the_rate_per_second_with_1_mol_per_L_of_etchant_with_its_parts_together": {"ωB97M-V": 2.5, "PBE0-D3(BJ)": 1.0, "r²SCAN-D4": 1.9, "LC-ωPBE-D3(BJ)": 1.8, "ωB97M-V in C-PCM": 2.3}}, {"celsius": 80, "barrier_by_ωB97M-V_kJ_per_mol": 66.8, "log10_of_the_rate_per_second_with_1_mol_per_L_of_etchant_with_its_parts_together": {"ωB97M-V": 3.0, "PBE0-D3(BJ)": 2.9, "r²SCAN-D4": 3.5, "LC-ωPBE-D3(BJ)": 2.8, "ωB97M-V in C-PCM": 2.8}}], "another_path": {"mechanism": "associative: the centre takes a new group, and the bond breaks afterwards", "points": ["the reactants' complex", "saddle 1", "intermediate 1", {"point": "saddle 4", "what": "Between the two ends of its descents, Si2–N5 breaks and H42 moves from O15 to N5.", "unstable_mode_per_cm": "1098i", "that_mode_mostly_changes": ["N5–H42", "O15–H42"], "free_energy_at_25_C_kJ_per_mol": {"ωB97M-V": 55.4, "PBE0-D3(BJ)": 53.7, "r²SCAN-D4": 45.4, "LC-ωPBE-D3(BJ)": 58.6, "ωB97M-V in C-PCM": 52.0}, "energy_without_thermal_terms_by_ωB97M-V_kJ_per_mol": -16.9, "centre": "Si2", "centre's_charge": 1.74, "centre's_neighbours": [{"atoms": "Si2–N5", "group": "NH(Si), which leaves", "length_ang": 2.004, "bond_order": 0.44, "charge": -1.06, "hydrogen_bonds_accepted": 1}, {"atoms": "Si2–N1", "group": "NH₂", "length_ang": 1.747, "bond_order": 0.77, "charge": -1.04, "hydrogen_bonds_accepted": 0, "angle_from_the_leaving_atom": 89}, {"atoms": "Si2–N3", "group": "NH₂", "length_ang": 1.767, "bond_order": 0.71, "charge": -1.01, "hydrogen_bonds_accepted": 1, "angle_from_the_leaving_atom": 88}, {"atoms": "Si2–O4", "group": "OH", "length_ang": 1.774, "bond_order": 0.56, "charge": -0.97, "hydrogen_bonds_accepted": 0, "angle_from_the_leaving_atom": 178}, {"atoms": "Si2–O7", "group": "OH", "length_ang": 1.693, "bond_order": 0.68, "charge": -0.93, "hydrogen_bonds_accepted": 0, "angle_from_the_leaving_atom": 90}], "other_changing_bonds": [{"atoms": "N5–H42", "length_ang": 1.304, "bond_order": 0.43}, {"atoms": "O15–H42", "length_ang": 1.225, "bond_order": 0.43}], "other_imaginary_modes_counted_as_real_per_cm": ["11i"]}, "the products' complex"], "barrier_at_25_C_kJ_per_mol": {"ωB97M-V": 59.7, "PBE0-D3(BJ)": 67.1, "r²SCAN-D4": 62.2, "LC-ωPBE-D3(BJ)": 64.0, "ωB97M-V in C-PCM": 56.5}}, "other_minima": [{"point": "intermediate 3", "what": "an adduct", "molecules": "Si₂H₁₁N₃O₂ + C₄H₁₂N⁺ + OH⁻ + 2 H₂O", "free_energy_at_25_C_kJ_per_mol": {"ωB97M-V": 6.0, "PBE0-D3(BJ)": 7.7, "r²SCAN-D4": 0.9, "LC-ωPBE-D3(BJ)": 9.0, "ωB97M-V in C-PCM": 8.4}, "energy_without_thermal_terms_by_ωB97M-V_kJ_per_mol": -75.0, "centre": "Si2", "centre's_charge": 1.76, "centre's_neighbours": [{"atoms": "Si2–N5", "group": "NH(Si), which leaves", "length_ang": 1.745, "bond_order": 0.74, "charge": -1.18, "hydrogen_bonds_accepted": 0}, {"atoms": "Si2–N1", "group": "NH₃", "length_ang": 2.129, "bond_order": 0.34, "charge": -0.77, "hydrogen_bonds_accepted": 0, "angle_from_the_leaving_atom": 86}, {"atoms": "Si2–N3", "group": "NH₂", "length_ang": 1.753, "bond_order": 0.73, "charge": -1.02, "hydrogen_bonds_accepted": 1, "angle_from_the_leaving_atom": 122}, {"atoms": "Si2–O4", "group": "OH", "length_ang": 1.744, "bond_order": 0.58, "charge": -0.93, "hydrogen_bonds_accepted": 0, "angle_from_the_leaving_atom": 93}, {"atoms": "Si2–O7", "group": "OH", "length_ang": 1.662, "bond_order": 0.74, "charge": -0.97, "hydrogen_bonds_accepted": 0, "angle_from_the_leaving_atom": 118}]}], "ways_into_side_wells": [{"from": "intermediate 1", "to": "intermediate 3", "point": "saddle 5", "what": "Between the two ends of its descents, H16 moves from O15 to N1.", "unstable_mode_per_cm": "947i", "that_mode_mostly_changes": ["O15–H16", "N1–H16"], "free_energy_at_25_C_kJ_per_mol": {"ωB97M-V": 36.6, "PBE0-D3(BJ)": 31.7, "r²SCAN-D4": 25.3, "LC-ωPBE-D3(BJ)": 37.3, "ωB97M-V in C-PCM": 40.1}, "energy_without_thermal_terms_by_ωB97M-V_kJ_per_mol": -43.2, "centre": "Si2", "centre's_charge": 1.76, "centre's_neighbours": [{"atoms": "Si2–N5", "group": "NH(Si), which leaves", "length_ang": 1.749, "bond_order": 0.74, "charge": -1.18, "hydrogen_bonds_accepted": 0}, {"atoms": "Si2–N1", "group": "NH₃", "length_ang": 1.84, "bond_order": 0.57, "charge": -0.87, "hydrogen_bonds_accepted": 0, "angle_from_the_leaving_atom": 116}, {"atoms": "Si2–N3", "group": "NH₂", "length_ang": 1.761, "bond_order": 0.74, "charge": -0.99, "hydrogen_bonds_accepted": 1, "angle_from_the_leaving_atom": 126}, {"atoms": "Si2–O4", "group": "OH", "length_ang": 1.809, "bond_order": 0.5, "charge": -0.9, "hydrogen_bonds_accepted": 1, "angle_from_the_leaving_atom": 91}, {"atoms": "Si2–O7", "group": "OH", "length_ang": 1.778, "bond_order": 0.56, "charge": -0.97, "hydrogen_bonds_accepted": 0, "angle_from_the_leaving_atom": 90}], "other_changing_bonds": [{"atoms": "N1–H16", "length_ang": 1.247, "bond_order": 0.48}, {"atoms": "O15–H16", "length_ang": 1.278, "bond_order": 0.38}]}], "net_reaction": {"about": "That bond's reaction with the neutral reagent, between separate molecules in the continuum with no explicit water, each at 1 mol/L but for water, which is pure. Against eight measured equilibria, ωB97M-V's net reactions are 28 kJ/mol (109%) too favourable for the four in which HF replaces a borate's OH, and 6 (47%) off on average for the rest.", "smiles": "N[Si](N)(O)N[SiH3] + O >> N[SiH3] + N[Si](N)(O)O", "free_energy_at_25_C_kJ_per_mol": {"ωB97M-V": -39.7, "PBE0-D3(BJ)": -37.1, "r²SCAN-D4": -42.0, "LC-ωPBE-D3(BJ)": -36.2, "CCSD(T)": -38.1, "ωB97M-V in C-PCM": -42.7}, "energy_without_thermal_terms_by_ωB97M-V_kJ_per_mol": -24.9}, "other_saddles_or_held_points": {"about": "These are the structures' own B3LYP-D4 energies, with no thermal terms, above the reactants' complex. None is on the paths above.", "list": [{"between": ["the products' complex", "an adduct"], "is_a_saddle": true, "energy_kJ_per_mol": 52.1, "changing_bonds_ang": ["Si–N 2.35", "O–H 1.04", "O–H 1.52"]}, {"between": ["an adduct", "a side reaction's product"], "is_a_saddle": true, "energy_kJ_per_mol": 60.4, "changing_bonds_ang": ["N–Si 2.08", "N–H 1.24", "O–H 1.28"]}, {"between": ["an adduct", "an adduct"], "is_a_saddle": true, "energy_kJ_per_mol": 65.1, "changing_bonds_ang": ["O–H 1.15", "O–H 1.27"]}, {"between": ["the products' complex", "an adduct"], "is_a_saddle": true, "energy_kJ_per_mol": 68.2, "changing_bonds_ang": ["Si–N 2.09", "O–H 1.06", "O–H 1.16", "O–H 1.28", "O–H 1.45"]}, {"between": ["intermediate 3", "an adduct"], "is_a_saddle": true, "energy_kJ_per_mol": 69.2, "changing_bonds_ang": ["N–H 1.24", "O–H 1.28"]}, {"between": ["the reactants' complex", "an adduct"], "is_a_saddle": true, "energy_kJ_per_mol": 92.7, "changing_bonds_ang": ["Si–O 2.35", "O–H 1.07", "O–H 1.42"]}]}, "starts_in_the_search": 8364, "series": ["Si–NHSiH₃, with NH₂ or OH on the centre, in which what changes is the number of OH groups on the centre", "Si(NH₂)₂(OH)–NHSiH₃ with each etchant"], "structures_ang": {"the separate cluster": ["N -0.468 0.579 2.081", "Si -0.015 0.574 0.437", "N 1.290 1.677 0.331", "O -1.118 1.071 -0.710", "N 0.180 -1.072 -0.034", "Si -0.251 -1.839 -1.521", "H -0.494 1.441 2.620", "H -1.112 -0.114 2.453", "H 1.650 1.953 -0.581", "H 2.042 1.643 1.017", "H -1.260 2.024 -0.802", "H 0.674 -1.667 0.631", "H -1.722 -1.955 -1.709", "H 0.326 -3.207 -1.509", "H 0.279 -1.109 -2.703"], "the reactants' complex": ["N 1.489 -3.194 1.098", "Si 0.883 -1.561 0.981", "N 0.388 -1.004 2.566", "O -0.336 -1.504 -0.045", "N 2.252 -0.596 0.506", "Si 3.001 0.715 1.332", "O 0.248 -1.808 -2.557", "C -1.302 3.645 -1.292", "N -1.005 2.197 -1.047", "C -1.974 1.352 -1.819", "C -1.138 1.898 0.417", "C 0.392 1.887 -1.495", "O -2.130 -2.230 3.077", "O 2.162 -3.702 -1.645", "O -2.869 -1.463 0.470", "H 2.325 -3.334 1.666", "H 0.808 -3.914 1.343", "H 0.058 -0.040 2.636", "H 1.034 -1.178 3.337", "H 0.638 -0.973 -2.854", "H 2.640 -0.798 -0.416", "H 2.057 1.824 1.640", "H 3.601 0.309 2.634", "H 4.083 1.254 0.469", "H 0.005 -1.650 -1.582", "H -0.590 4.248 -0.716", "H -1.194 3.847 -2.364", "H -2.328 3.850 -0.965", "H -2.988 1.577 -1.468", "H -1.733 0.298 -1.643", "H -1.875 1.595 -2.884", "H -0.932 0.834 0.567", "H -0.412 2.512 0.963", "H -2.160 2.141 0.729", "H 1.084 2.535 -0.945", "H 0.462 2.081 -2.572", "H 0.603 0.836 -1.274", "H -2.542 -1.997 2.216", "H -1.218 -1.851 2.979", "H 1.969 -3.583 -0.679", "H 1.551 -3.067 -2.077", "H -1.872 -1.452 0.266", "H -3.140 -0.534 0.448"], "saddle 1": ["N -2.467 1.021 2.207", "Si -1.396 0.369 0.982", "N -1.456 -1.311 0.642", "O 0.092 1.120 1.002", "N -1.990 1.088 -0.499", "Si -1.458 2.534 -1.258", "O -0.278 -0.517 3.067", "C 2.095 -0.163 -1.604", "N 1.438 -1.267 -2.376", "C 0.130 -0.782 -2.927", "C 2.329 -1.689 -3.504", "C 1.191 -2.433 -1.466", "O 0.300 1.635 4.473", "O 1.777 -1.790 2.148", "O -1.483 3.450 3.072", "H -3.421 1.169 1.875", "H -2.498 0.509 3.087", "H -1.984 -1.636 -0.163", "H -1.409 -2.005 1.380", "H 0.593 0.923 1.806", "H -2.823 0.667 -0.908", "H -0.117 2.420 -1.893", "H -2.431 2.885 -2.328", "H -1.375 3.683 -0.313", "H -1.869 2.595 2.707", "H 1.432 0.132 -0.783", "H 2.263 0.682 -2.282", "H 3.049 -0.535 -1.212", "H -0.501 -0.454 -2.093", "H 0.329 0.057 -3.604", "H -0.345 -1.607 -3.470", "H 3.277 -2.046 -3.083", "H 1.832 -2.493 -4.060", "H 2.502 -0.824 -4.154", "H 0.522 -2.105 -0.660", "H 0.724 -3.235 -2.050", "H 2.153 -2.766 -1.060", "H -1.040 3.861 2.315", "H 0.061 0.795 3.962", "H 2.398 -1.854 2.887", "H 0.959 -1.306 2.534", "H -0.866 -1.111 3.555", "H -0.238 2.333 4.049"], "intermediate 1": ["N -0.609 2.335 -2.388", "Si -0.499 1.197 -1.016", "N -0.439 -0.544 -1.360", "O -2.319 1.032 -0.984", "N -0.507 1.786 0.642", "Si -1.826 1.846 1.733", "O 1.286 1.322 -1.039", "C 1.951 -2.652 3.324", "N 1.532 -1.491 2.474", "C 2.348 -1.470 1.216", "C 1.745 -0.215 3.229", "C 0.080 -1.625 2.124", "O -0.776 -1.142 -4.043", "O -3.351 -0.214 -3.189", "O 0.049 1.387 -4.886", "H -0.212 1.725 -3.969", "H -1.516 2.770 -2.551", "H -0.590 -0.941 -3.075", "H -1.241 -1.079 -1.032", "H -2.782 1.880 -1.002", "H 0.402 2.023 1.033", "H -2.465 0.531 2.020", "H -2.922 2.765 1.316", "H -1.307 2.359 3.034", "H 0.098 3.070 -2.370", "H 1.788 -3.576 2.756", "H 1.345 -2.652 4.237", "H 3.014 -2.538 3.570", "H 2.174 -2.406 0.673", "H 3.406 -1.378 1.490", "H 2.032 -0.613 0.611", "H 2.810 -0.130 3.477", "H 1.140 -0.246 4.143", "H 1.432 0.621 2.594", "H -0.501 -1.634 3.053", "H -0.204 -0.770 1.501", "H -0.061 -2.562 1.573", "H -2.993 0.238 -2.380", "H 0.410 -1.007 -1.044", "H -2.549 -0.593 -3.606", "H -0.480 -0.320 -4.494", "H -0.555 1.832 -5.498", "H 1.664 1.079 -1.895"], "saddle 2": ["N 2.086 1.403 -2.426", "Si 1.190 0.304 -1.370", "N 1.411 -1.412 -1.352", "O 0.165 1.065 -0.221", "N 2.576 0.509 0.015", "Si 2.178 0.037 1.664", "O -0.123 0.116 -2.545", "C -2.027 -0.743 1.882", "N -2.501 -1.841 0.976", "C -3.574 -2.626 1.666", "C -1.352 -2.745 0.644", "C -3.049 -1.249 -0.287", "O 0.883 3.639 0.572", "O 3.417 2.883 0.280", "O 0.903 3.960 -2.265", "H 1.990 1.211 -3.422", "H 3.066 1.582 -2.219", "H 2.151 -1.896 -0.856", "H 0.935 -2.013 -2.016", "H -0.760 1.060 -0.501", "H 3.410 -0.002 -0.294", "H 1.565 1.175 2.384", "H 1.273 -1.132 1.737", "H 3.440 -0.326 2.365", "H -0.468 0.957 -2.872", "H -2.880 -0.096 2.118", "H -1.626 -1.197 2.795", "H -1.246 -0.177 1.363", "H -3.159 -3.048 2.589", "H -4.407 -1.950 1.896", "H -3.906 -3.427 0.995", "H -1.719 -3.543 -0.014", "H -0.963 -3.169 1.577", "H -0.576 -2.158 0.137", "H -3.410 -2.065 -0.924", "H -3.873 -0.574 -0.027", "H -2.248 -0.700 -0.793", "H 1.869 3.458 0.503", "H 0.510 2.749 0.377", "H 3.728 3.205 -0.578", "H 2.982 1.674 0.095", "H 1.325 3.060 -2.357", "H 0.810 4.043 -1.292"], "intermediate 2": ["N 0.035 -1.379 0.068", "Si -1.437 -1.127 0.939", "N -2.083 -2.399 1.963", "O -2.051 0.440 1.121", "N -0.227 -0.593 2.549", "Si 0.414 1.066 2.565", "O 0.152 -4.242 2.167", "C 1.349 1.270 -1.902", "N 0.093 1.859 -2.472", "C 0.440 2.811 -3.576", "C -0.651 2.591 -1.395", "C -0.773 0.760 -3.012", "O 3.446 -0.720 1.077", "O 1.971 -2.323 2.514", "O -2.488 -1.441 -0.421", "H -0.005 -1.776 -0.866", "H 0.901 -1.631 0.533", "H 0.579 -1.278 2.601", "H -2.960 -2.812 1.650", "H -2.688 0.665 0.428", "H -0.761 -0.738 3.412", "H 1.603 1.099 3.455", "H 0.826 1.470 1.210", "H -0.605 1.984 3.116", "H -0.661 -3.696 2.044", "H 1.960 2.084 -1.495", "H 1.886 0.757 -2.709", "H 1.071 0.559 -1.114", "H 0.976 2.257 -4.356", "H 1.075 3.604 -3.165", "H -0.489 3.233 -3.977", "H -0.909 1.879 -0.604", "H -0.004 3.383 -1.001", "H -1.559 3.022 -1.833", "H -1.033 0.085 -2.189", "H -1.678 1.209 -3.438", "H -0.211 0.225 -3.786", "H 2.869 -1.344 1.642", "H 0.870 -3.552 2.311", "H 2.367 -2.381 3.396", "H 2.833 -0.317 0.445", "H -2.120 -2.279 2.973", "H -2.323 -2.282 -0.868"], "saddle 3": ["N -0.642 0.322 -1.671", "Si -0.052 1.634 -2.639", "N -0.707 3.219 -2.550", "O 1.589 1.504 -2.989", "N 0.973 2.290 -0.488", "Si -0.047 3.013 0.739", "O 3.981 1.075 -1.509", "C -0.016 -3.009 2.171", "N -1.191 -2.093 1.998", "C -0.741 -0.672 2.157", "C -2.228 -2.407 3.034", "C -1.775 -2.283 0.631", "O 1.443 -1.665 -1.310", "O 2.562 -0.018 0.405", "O -0.743 1.216 -4.133", "H -0.696 0.416 -0.662", "H -1.507 -0.099 -2.008", "H 1.699 2.933 -0.814", "H -1.161 3.574 -3.389", "H 1.757 1.338 -3.929", "H 1.477 1.447 -0.148", "H 0.579 2.988 2.088", "H -0.311 4.421 0.361", "H -1.322 2.262 0.813", "H 3.218 1.281 -2.086", "H 0.400 -2.855 3.174", "H 0.729 -2.765 1.405", "H -0.362 -4.043 2.055", "H 0.032 -0.465 1.409", "H -0.335 -0.546 3.167", "H -1.605 -0.014 2.007", "H -2.547 -3.448 2.902", "H -1.784 -2.266 4.026", "H -3.076 -1.727 2.894", "H -2.109 -3.324 0.538", "H -2.622 -1.597 0.515", "H -1.000 -2.062 -0.111", "H 1.912 -1.114 -0.605", "H 3.531 0.641 -0.713", "H 2.918 -0.285 1.263", "H 0.694 -1.077 -1.560", "H -0.248 3.972 -2.048", "H -0.666 0.287 -4.391"], "the products' complex": ["N 1.265 -1.338 2.016", "Si 0.982 0.350 1.663", "N 1.770 1.171 2.972", "O -0.589 0.583 1.482", "N 0.682 2.901 -1.144", "Si 1.030 4.340 -0.237", "O 1.835 0.798 0.305", "C -0.799 -2.860 -3.152", "N -0.353 -1.857 -2.132", "C -1.232 -1.951 -0.921", "C -0.447 -0.477 -2.710", "C 1.068 -2.137 -1.745", "O -0.288 -1.814 4.350", "O -2.000 1.770 -0.337", "O -2.225 0.011 3.404", "H 2.237 -1.612 2.163", "H 0.841 -2.004 1.371", "H 1.378 1.064 3.907", "H -1.580 0.263 2.653", "H -1.435 1.319 0.377", "H -0.290 2.570 -1.088", "H 0.327 5.566 -0.706", "H 0.628 4.089 1.169", "H 2.490 4.594 -0.309", "H 0.312 -1.692 3.566", "H -0.147 -2.779 -4.030", "H -1.838 -2.640 -3.426", "H -0.725 -3.861 -2.712", "H -0.910 -1.198 -0.192", "H -2.267 -1.761 -1.228", "H -1.136 -2.959 -0.500", "H -0.107 0.238 -1.955", "H -1.492 -0.282 -2.977", "H 0.191 -0.428 -3.600", "H 1.691 -2.081 -2.646", "H 1.383 -1.384 -1.015", "H 1.118 -3.141 -1.307", "H 0.989 2.888 -2.118", "H 2.024 2.147 2.826", "H -2.476 2.472 0.127", "H -1.031 -1.203 4.148", "H 1.437 1.519 -0.251", "H -2.312 0.811 3.942"], "saddle 4": ["N 3.506 -1.393 -0.305", "Si 1.970 -0.587 -0.508", "N 1.675 0.599 -1.785", "O 2.422 0.715 0.609", "N 1.408 -2.019 -1.792", "Si 1.634 -3.707 -1.376", "O 0.693 -1.015 0.518", "C -0.656 1.646 2.908", "N -1.486 2.163 1.772", "C -2.450 3.189 2.286", "C -2.247 1.028 1.154", "C -0.591 2.786 0.744", "O -1.080 0.937 -2.309", "O -1.654 -2.583 -0.022", "O -1.023 -1.775 -2.441", "H 4.253 -0.895 0.172", "H 3.886 -2.042 -0.988", "H 1.849 0.316 -2.747", "H 2.114 1.505 -1.628", "H 2.134 0.536 1.513", "H 1.901 -1.847 -2.675", "H 0.744 -4.563 -2.209", "H 3.029 -4.159 -1.618", "H 1.290 -3.937 0.045", "H 0.012 -1.654 0.241", "H 0.044 0.900 2.515", "H -1.324 1.192 3.650", "H -0.109 2.488 3.350", "H -1.878 4.011 2.733", "H -3.050 3.555 1.444", "H -3.093 2.717 3.038", "H -2.849 1.423 0.328", "H -2.892 0.584 1.921", "H -1.527 0.291 0.782", "H -0.047 3.613 1.215", "H -1.211 3.156 -0.080", "H 0.110 2.025 0.385", "H -0.118 0.944 -2.054", "H -1.222 -0.033 -2.445", "H -1.535 -2.360 -0.994", "H -1.615 -3.549 0.025", "H 0.161 -1.879 -2.148", "H -1.180 -2.324 -3.223"], "intermediate 3": ["N -2.373 2.548 -0.884", "Si -1.362 0.780 -1.501", "N -2.583 -0.049 -0.555", "O -0.590 -0.697 -2.019", "N -1.667 1.306 -3.137", "Si -1.217 0.419 -4.541", "O -0.028 1.386 -0.717", "C 0.536 -1.270 1.654", "N 1.805 -1.893 1.152", "C 1.472 -2.985 0.181", "C 2.638 -0.851 0.467", "C 2.573 -2.467 2.304", "O -0.236 2.575 1.575", "O 1.917 2.154 2.967", "O -2.129 0.803 2.180", "H -3.358 2.595 -1.160", "H -2.339 2.642 0.135", "H -2.623 -1.058 -0.690", "H -3.532 0.320 -0.548", "H 0.373 -0.663 -1.953", "H -2.162 2.178 -3.312", "H -1.878 -0.907 -4.677", "H -1.649 1.233 -5.714", "H 0.247 0.199 -4.691", "H -1.918 3.382 -1.265", "H -0.005 -0.850 0.801", "H 0.794 -0.477 2.365", "H -0.061 -2.047 2.146", "H 0.875 -3.743 0.701", "H 0.898 -2.550 -0.646", "H 2.407 -3.421 -0.188", "H 2.853 -0.051 1.185", "H 3.567 -1.320 0.123", "H 2.069 -0.454 -0.380", "H 1.948 -3.220 2.799", "H 3.490 -2.927 1.917", "H 2.816 -1.656 3.000", "H -1.434 1.508 2.007", "H -0.508 3.503 1.576", "H 1.065 2.330 2.432", "H 1.725 1.357 3.483", "H -0.136 1.918 0.143", "H -2.281 0.416 1.285"], "saddle 5": ["N 1.572 1.410 -2.381", "Si 2.170 -0.015 -1.382", "N 1.030 -1.304 -1.008", "O 1.622 0.945 0.049", "N 3.829 0.071 -0.834", "Si 4.437 1.013 0.466", "O 2.693 -0.861 -2.857", "C -3.028 0.446 2.414", "N -2.306 -0.795 1.983", "C -2.361 -0.912 0.489", "C -2.958 -1.994 2.602", "C -0.876 -0.718 2.426", "O -1.167 -1.096 -2.823", "O -0.711 2.401 -0.126", "O -0.922 1.584 -2.727", "H 0.344 1.475 -2.586", "H 1.779 2.297 -1.915", "H -1.190 -0.105 -2.896", "H 0.595 -1.330 -0.089", "H 1.564 0.426 0.862", "H 4.523 -0.396 -1.415", "H 4.203 2.478 0.336", "H 5.916 0.816 0.495", "H 3.927 0.612 1.805", "H 2.028 1.440 -3.294", "H -2.542 1.310 1.947", "H -2.971 0.519 3.507", "H -4.072 0.372 2.090", "H -1.869 -0.036 0.053", "H -3.412 -0.956 0.182", "H -1.837 -1.827 0.193", "H -4.000 -2.037 2.263", "H -2.915 -1.890 3.693", "H -2.414 -2.890 2.281", "H -0.853 -0.650 3.520", "H -0.357 -1.623 2.087", "H -0.422 0.171 1.977", "H 0.127 1.894 0.011", "H 1.300 -2.246 -1.286", "H -0.928 2.197 -1.070", "H -0.424 -1.228 -2.179", "H -1.078 2.197 -3.459", "H 1.956 -1.167 -3.403"]}, "run_times": ["search by a learned potential (OrbMol-v2) plus a model of solvation (43 atoms): 1,543 s on 32 vCPUs (AMD EPYC).", "convergence of saddles, with the descents to their ends, by B3LYP-D4 in C-PCM water, in PySCF, 13 runs (43 atoms): 757 to 4,122 s each on 16 vCPUs (AMD EPYC, Intel Xeon).", "relaxation of the lowest candidates by B3LYP-D4 in C-PCM water, in PySCF, 5 runs (43 atoms): 934 to 1,838 s each on 16 vCPUs (AMD EPYC, Intel Xeon).", "vibrations by B3LYP-D4 in C-PCM water, in PySCF, 20 runs (43 atoms): 838 to 1,264 s each on 32 vCPUs (AMD EPYC, Intel Xeon).", "def2-TZVPD single points in PySCF, in four functionals in SMD water, and in ωB97M-V also in C-PCM and a vacuum, 11 runs (43 atoms): 1,349 to 2,064 s each on 8 vCPUs (AMD EPYC, Intel Xeon).", "search by a learned potential (OrbMol-v2) plus a model of solvation, 4 runs (11 to 28 atoms): 59 to 2,044 s each on 16 vCPUs (AMD EPYC, Intel Xeon).", "relaxation of the lowest candidates by B3LYP-D4 in C-PCM water, in PySCF, 4 runs (3 to 15 atoms): 17 to 186 s each on 4 vCPUs (AMD EPYC).", "vibrations by B3LYP-D4 in C-PCM water, in PySCF, 2 runs (15 to 28 atoms): 123 to 659 s each on 16 vCPUs (AMD EPYC).", "relaxation of the lowest candidates by B3LYP-D4 in C-PCM water, in PySCF (28 atoms): 419 s on 8 vCPUs (AMD EPYC).", "search by a learned potential (OrbMol-v2) plus a model of solvation, 2 runs (3 to 7 atoms): 10 to 22 s each on 4 vCPUs (AMD EPYC).", "vibrations by B3LYP-D4 in C-PCM water, in PySCF, 3 runs (3 to 11 atoms): 7 to 155 s each on 4 vCPUs (AMD EPYC).", "def2-TZVPD single points in PySCF, in four functionals in SMD water, and in ωB97M-V also in C-PCM and a vacuum, 5 runs (3 to 28 atoms): 18 to 758 s each on 4 vCPUs (AMD EPYC)."]}